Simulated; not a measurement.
{"formula": "HfPdGe", "space_group": "P-62m", "property": "orbital make-up of the electronic states", "method": {"name": "r²SCAN, with Löwdin's projections of the states", "program": "our DFT code", "known_error": "In our tests on 61 crystals, our DFT code and VASP agreed within 0.05 eV on a centre and 1 point on a share nine times in ten, but another choice of orbitals often changes a share by 10 to 60% of itself, and typically moves a centre by 0.1 eV, or by 0.3 for an early metal's d and 0.7 for a metal's p."}, "notes": ["Our DFT code projects the states on free atoms' orbitals, made orthogonal by Löwdin's method, and our own script averages over energy, so counts and shares are approximate.", "A shell's centre is the mean energy of the middle 80% of its filled states, over all its element's atoms, and its marks are the means around their 10% and 90% points. Its count includes its share of the bonds, so a formally empty shell has one too.", "Energies are from the Fermi level, and states are counted down to −12 eV, or −17 for Hf 5d, Ge 4s and Ge 4p. A shell may have gaps between its marks, so its centre is a mean and needn't be a level. Weight in a distant band can pull a mark far out, and the centre too.", "Densities of states are of both spins, and are converged to about 5%, except beside narrow peaks and in dips. Those at the Fermi level are averaged over about 0.1 eV, so beside a steep edge they take in its tail.", "The rest of the states lies in shells that aren't named, such as most elements' outer s, or in no orbital, as between the atoms. Most metals' empty p shells aren't projected on, so their neighbours' counts and shares take in part of that weight.", "These states are calculated without spin–orbit coupling, which would split Hf 5d."], "caution": "The crystal's structure or ground state is in some doubt; see the notes after the results.", "structure": {"cell": {"a": 6.759, "c": 3.832}, "sites": [["Hf", "3f", 0.4116, 0, 0], ["Pd", "3g", 0.7404, 0, 0.5], ["Ge", "1a", 0, 0, 0], ["Ge", "2d", "1/3", "2/3", 0.5]], "relaxed_in": "r²SCAN", "starting_structure": "a calculated one from the Alexandria database"}, "values": {"filled_shells": {"Hf 5d": {"electrons_per_atom": 3.0, "centre_eV": -2.71, "lower_mark_eV": -7.3, "upper_mark_eV": -0.4}, "Pd 4d": {"electrons_per_atom": 9.2, "centre_eV": -3.76, "lower_mark_eV": -5.4, "upper_mark_eV": -1.8}, "Ge 4s": {"electrons_per_atom": 1.3, "centre_eV": -9.54, "lower_mark_eV": -10.7, "upper_mark_eV": -4.4}, "Ge 4p": {"electrons_per_atom": 3.1, "centre_eV": -3.57, "lower_mark_eV": -6.0, "upper_mark_eV": -0.8}}, "states_at_the_fermi_level_per_eV_per_atom": 0.24, "mean_states_per_eV_per_atom_in_ranges_from_the_fermi_level": {"−1.5 to 0 eV": 0.54, "−0.3 to 0 eV": 0.49, "0 to 0.3 eV": 0.17, "0 to 1.5 eV": 0.44}, "shares_at_the_fermi_level_percent": {"Hf 5d": 57, "Ge 4p": 21, "Pd 4d": 18, "the rest": 4}, "states_at_the_fermi_level_per_eV_per_atom_of_its_element": {"Hf 5d": 0.42, "Pd 4d": 0.13, "Ge 4s": 0.003, "Ge 4p": 0.15}}, "ground_state": {"method": "r²SCAN", "program": "our DFT code", "energy_above_hull_meV_per_atom": 37, "magnetic_order": "none"}, "notes_on_the_results": {"notes": ["Within 1.5 eV of the Fermi level the density of states, per eV and atom and averaged over about 0.1 eV, is highest (0.79) at the upper end of that range. Within 1.5 eV of the Fermi level it is lowest (0.17) at +0.10 eV.", "The remaining notes are on the crystal's structure and ground state.", "The crystal lies 37 meV per atom above another structure of this formula, one built by analogy with a form of HfPtGe, in space group Pnma.", "Another structure of this formula, one from the Materials Project in space group P2_1/m, lies 34 meV per atom below the crystal."]}, "run_times": {"this_property": ["Our DFT code, r²SCAN single point with density of states (9 atoms, 324 k-points, 2,057-point k-mesh for the density of states): 2.8 min on 4 vCPUs (Intel Xeon)."]}}